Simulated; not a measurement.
{"material": "amorphous Ta₅₀La₃₀Nb₁₁Ti₉ oxide", "nominal_atomic_percent": {"La": 9.51, "Nb": 3.49, "O": 68.3, "Ta": 15.85, "Ti": 2.85}, "how_its_cells_were_made": "The learned potential PET-MAD-S 1.6 cooled 6 melts of about 99 atoms (starting temperature 4000 to 4400 K) at 88 to 96 K/ps, with its pressure corrected to DFT's, to 45% of their starting temperature, and then to 300 K in a few ps. VASP, in r²SCAN+rVV10 without spin, then relaxed each glass's atoms and volume at 0 K. Springs kept the hot anions from pairing. So fast a quench leaves more disorder than a real glass has, and the composition may really crystallise or unmix.", "cell": "Number 5 of 6. One cell's values scatter about the glass's.", "atoms_in_the_cell": {"La": 9, "Nb": 4, "O": 67, "Ta": 15, "Ti": 3}, "structure": {"method": "A learned potential's quench, last relaxed in r²SCAN+rVV10 by our DFT code.", "cubic_cell_side_angstrom": 11.147, "positions_angstrom": {"La": [[6.86, 2.86, 10.98], [10.76, 6.71, 2.04], [0.63, 10.57, 1.08], [0.25, 5.84, 6.01], [2.32, 4.07, 9.25], [5.87, 2.2, 3.51], [1.4, 0.01, 7.9], [9.51, 3.51, 3.47], [8.55, 8.12, 6.94]], "Nb": [[9.83, 3.13, 7.92], [0.42, 9.52, 4.65], [9.44, 0.29, 9.33], [0.16, 8.04, 9.73]], "O": [[8.29, 10.13, 5.46], [1.23, 11.14, 3.44], [6.55, 4.92, 9.79], [2.5, 1.17, 1.38], [7.38, 1.53, 5.5], [2.85, 0.19, 5.82], [5.85, 5.36, 6.25], [1.94, 7.29, 2.57], [5.69, 10.46, 6.02], [6.96, 6.85, 8.27], [3.6, 5.41, 0.87], [10.3, 4.59, 1.2], [2.27, 8.99, 4.79], [4.92, 1.92, 5.98], [6.31, 2.96, 8.05], [4.71, 5.96, 3.88], [10.87, 9.1, 3.02], [3.49, 2.14, 3.74], [2.38, 2.2, 7.59], [3.56, 9.78, 7.82], [5.82, 0.32, 8.48], [4.14, 7.75, 6.07], [7.75, 8.87, 2.91], [7.75, 0.59, 10.38], [5.33, 1.46, 1.09], [2.42, 6.32, 4.99], [3.99, 2.59, 10.15], [10.8, 1.43, 8.45], [5.45, 8.69, 9.22], [2.56, 9.06, 0.38], [1.13, 6.67, 10.96], [2.22, 5.95, 7.59], [7.04, 9.24, 0.2], [9.85, 2.64, 6.04], [8.13, 9.78, 8.74], [4.59, 5.6, 8.39], [1.28, 2.49, 4.87], [4.3, 7.63, 2.04], [10.7, 8.75, 0.18], [7.29, 4.12, 4.13], [5.81, 4.04, 1.77], [6.44, 0.03, 3.35], [1.74, 8.69, 8.98], [3.75, 7.36, 10.18], [0.15, 4.19, 7.89], [8.66, 6.1, 5.47], [2.51, 11.11, 10.01], [4.77, 10.54, 10.71], [0.21, 2.3, 2.08], [8.47, 1.13, 7.74], [6.9, 6.41, 2.77], [10.32, 0.79, 11.01], [9.21, 3.0, 9.86], [10.9, 10.88, 5.88], [10.84, 8.15, 5.68], [8.84, 7.05, 0.78], [8.49, 4.47, 7.64], [6.79, 7.85, 5.23], [6.02, 6.69, 0.38], [0.83, 3.16, 10.6], [4.69, 9.16, 4.1], [10.86, 5.33, 3.88], [9.49, 1.11, 3.85], [3.42, 4.12, 5.94], [8.59, 2.65, 1.36], [10.65, 10.0, 9.01], [10.29, 7.19, 8.47]], "Ta": [[6.98, 5.91, 4.73], [3.51, 7.53, 3.85], [2.78, 7.13, 0.79], [3.97, 9.78, 5.94], [3.05, 2.29, 5.84], [3.83, 1.1, 0.05], [9.18, 0.82, 5.58], [3.72, 5.92, 6.51], [5.62, 6.69, 9.59], [7.36, 7.82, 1.39], [10.34, 2.92, 0.36], [1.68, 1.75, 3.16], [6.75, 9.69, 4.34], [6.64, 10.29, 9.77], [3.54, 9.32, 9.75]], "Ti": [[6.72, 4.73, 7.91], [5.21, 5.65, 1.95], [6.35, 1.4, 7.09]]}}, "density": {"method": "The volume that VASP's r²SCAN+rVV10 gave after the learned potential's quench.", "known_error": "It was 4% from the measured density (root mean square) in 45 oxide glasses and dense films.", "g_per_cm3": 6.66}, "thermal_conductivity": {"method": "Calculated by the harmonic theory of Allen and Feldman, in r²SCAN+rVV10 without spin, by our plane-wave PAW DFT code. That relaxed the cell's atoms again at its volume, to 0.003 eV/Å, and found its force constants by perturbation theory, at 500 eV and Γ. They were interpolated to 4×4×4 wavevectors, with the long-ranged forces of the Born charges. A mode's diffusivity sums its couplings to the others by the heat flux, and we gave that sum's delta function a Gaussian's standard deviation of 1.1 meV, which is four spacings of the lower half of the modes. The modes have Bose–Einstein statistics, and the structure is frozen at every temperature. Anharmonicity, the long free paths of sound waves, any electrons' heat and a film's interfaces are left out.", "known_error": "It usually reads low, and it failed its check on films. For about 55 bulk oxide glasses at room temperature, it gave a median 0.8 of the measured value, and 0.65 to 1.1 for eight in ten. About a quarter of those were measured as diffusivities, which we multiplied by our own heat capacities. For 19 oxide and nitride films the median was 0.8 too, but that range was 0.5 to 1.6, and it predicted the changes between one laboratory's films no better than assuming none. In–Zn and In–Ga–Zn oxides read 0.45 to 0.75, and no oxide of Hf or Zr could be checked. Other temperatures are nearly unchecked, and the cold values can be much lower still, as Si₃N₄'s was at 100 K.", "at_300_k_w_per_m_k": 0.713, "along_x_y_and_z_at_300_k_w_per_m_k": [0.685, 0.727, 0.727], "by_temperature_w_per_m_k": {"100 K": 0.373, "150 K": 0.503, "200 K": 0.597, "250 K": 0.664, "300 K": 0.713, "400 K": 0.775, "500 K": 0.81, "600 K": 0.831}}, "dielectric_response": {"method": "Perturbation theory in r²SCAN+rVV10 by our DFT code, on a shifted 2×2×2 mesh, with the ions' part from the harmonic modes at Γ. One soft mode can dominate that part in a cell.", "known_error": "These weren't themselves checked against measurements. In 356 oxide cells both constants were a median 2% above those of a method in VASP, whose static constant erred by about 25% against measured oxides. That one was 1.6 to 1.8 times too high for five of nine films with much La or Zr, and only 0.4 to 0.6 of the four highest measured constants, those of Nb₂O₅, SrTa₂O₆, LaLuO₃ and a bismuth borate.", "electronic_dielectric_constant": 4.37, "static_dielectric_constant": 23.6, "mean_born_charges_e": {"La": 4.51, "Nb": 5.61, "O": -2.51, "Ta": 6.01, "Ti": 4.96}}, "run_times": ["r²SCAN+rVV10 relaxation, perturbation theory with a field and Allen–Feldman sums in our DFT code (98 atoms): 613 s on 16 vCPUs (AMD EPYC)."]}